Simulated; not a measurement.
{"formula": "La4SnBi2Se", "space_group": "P2/m", "property": "electric field gradients and quadrupole couplings", "method": {"name": "r²SCAN+rVV10", "program": "dft", "known_error": "In our tests on 74 crystals, 83 quadrupole couplings of various elements lay typically 10% from the measured ones, and within 25% four times in five, though small ones can be far off."}, "notes": ["The gradients are for atoms at rest. Vzz is the tensor's principal value of largest size. A coupling is the size of eQVzz/h, for the isotope's tabulated quadrupole moment Q (Stone, IAEA, INDC(NDS)-0833, 2021, and for Bi arXiv:2503.19488). A site's number counts its element's sites in the structure's order. The gradients are calculated with harder PAW data than usual, which can change the gradients at elements other than Bi by about a tenth.", "Spin–orbit coupling is left out, which can move the gradients at and beside Sn and Bi. In our tests it moved some heavy elements' by next to nothing, and Bi's in Bi₂Se₃ by over half."], "caution": "Some of these results are doubtful; see the notes after them.", "values": {"sites": {"La1": {"Vzz_1e21_V_per_m2": -5.99, "asymmetry": 0.14, "isotope": "139La", "quadrupole_coupling_size_MHz": 29.8, "highest_NQR_line_MHz": 6.38}, "La2": {"Vzz_1e21_V_per_m2": 4.93, "asymmetry": 0.0, "isotope": "139La", "quadrupole_coupling_size_MHz": 24.5, "highest_NQR_line_MHz": 5.26}, "Sn": {"Vzz_1e21_V_per_m2": -2.15, "asymmetry": 0.19}, "Bi1": {"Vzz_1e21_V_per_m2": 2.81, "asymmetry": 0.4, "Vzz_axis": "at 46° to its shortest bond (to La)", "isotope": "209Bi", "quadrupole_coupling_size_MHz": 28.6, "highest_NQR_line_MHz": 4.71}, "Bi2": {"Vzz_1e21_V_per_m2": 4.19, "asymmetry": 0.9, "Vzz_axis": "at 61° to its shortest bond (to La)", "isotope": "209Bi", "quadrupole_coupling_size_MHz": 42.8, "highest_NQR_line_MHz": 6.64}, "Se": {"Vzz_1e21_V_per_m2": 2.14, "asymmetry": 0.78}}}, "structure": {"cell": {"a": 7.929, "b": 4.59, "c": 7.963, "beta": 109.42}, "sites": [["La", "2m", 0.2528, 0, 0.759], ["La", "2n", 0.2497, 0.5, 0.2417], ["Sn", "1a", 0, 0, 0], ["Bi", "1f", 0, 0.5, 0.5], ["Bi", "1g", 0.5, 0, 0.5], ["Se", "1e", 0.5, 0.5, 0]], "relaxed_in": "r²SCAN+rVV10", "starting_structure": "a calculated one from the Alexandria database"}, "ground_state": {"method": "r²SCAN+rVV10", "program": "dft", "energy_above_hull_meV_per_atom": 27, "magnetic_order": "none"}, "notes_on_the_results": {"notes": ["At Bi2, a coarser mesh of k-points changes the gradient by 6%.", "By Löwdin's projections, Bi1's p orbital along the axis of Vzz holds 1.29 electrons, and the two across it 1.28 each on average; Bi2's p orbital along the axis of Vzz holds 1.27 electrons, and the two across it 1.27 each on average. These counts move charge from anions to cations, so they compare only between sites with like neighbours, and to about 0.03 electron. In our tests an imbalance of under 0.2 electron followed the gradient poorly.", "At La1, La2, Sn and Se, a coarser mesh of k-points may change the gradient by up to a quarter, or by 0.04 × 10²¹ V/m² where it is small.", "Where the asymmetry is near 1, Vzz's sign and axis say little."]}, "run_times": {"this_property": ["r²SCAN+rVV10 single point with electric field gradients, 2 runs (8 atoms, 800 eV cutoff): 68 s (686 k-points) and 2.5 min (1,458 k-points) on 16 vCPUs (AMD EPYC).", "r²SCAN+rVV10 single point (8 atoms, 336 k-points): 26 s on 16 vCPUs (AMD EPYC).", "Together these used 65 vCPU-minutes."]}}